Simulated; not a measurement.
{"material": "Fm-3m Pt(111) on P6₃/m Ti₃Se₄(10-10)", "family": "joints between two conductors", "design": {"substrate": "Ti3Se4", "film": "Pt", "fit": 1}, "method": "One abrupt interface between two stoichiometric slabs in vacuum, at 0 K, with the film strained to the substrate. Indices are on the axes of each space group's standard setting. Each crystal was relaxed beforehand in r²SCAN+rVV10 in VASP. The learned potential PET-MAD ranked its faces and endings, and with D3 chose the arrangement, and but for magnetic metals and some other magnets set the film's thinning and inner displacements and each slab's far face, which DFT holds as they are. r²SCAN+rVV10 in our DFT code (PAW, 480 eV, dipole correction) relaxed up to 6 Å on each side of the interface, and the same atoms of each slab alone, for up to three pairs of endings. The values are those of the pair with the highest work of separation less the cost of its two cuts, which is the potential's less what the bare slabs gain in DFT.", "check_against_measurements": {"summary": "The works were compared with published values for 30 pairs. The 6 pairs of solid elements, whose values rest on estimated surface energies, were 0.27 J/m² off (root mean square), but the 24 of a metal on a carbide, nitride or boride, mostly measured as liquid drops and then raised by 28% (the median by which the solid metals' calculated surface energies exceed their liquids' measured surface tensions), were 1.3 J/m² too high on average, and their differences hardly beat predicting none (1.15 against 1.26 J/m²). The work functions of 41 faces, nearly all of elements, were 0.31 eV off, and 0.11 eV too low on average. Works between other compounds, and the distance, are unchecked. About a fifth of the library was added after this comparison: most of its magnets, ordered alloys and semimetals, every crystal of over 24 atoms, and those with Pr, Nd or a noble gas.", "properties": {"work of separation": {"bar": "missed, with an error in a change of 1.18 J/m², against a bar of 0.45 and 1.44 for predicting no change", "least_change_taken_as_resolved": "1.45 J/m²"}, "contact potential": {"bar": "missed, with an error in a change of 0.41 eV, against a bar of 0.30 and 0.82 for predicting no change", "least_change_taken_as_resolved": "0.45 eV"}}}, "warnings": ["Nothing tests how far the two crystals would react in time, or whether this interface could be grown. Other faces, endings or oxygen contents can give very different values."], "caution": "Some of these results are doubtful; see the notes after them.", "substrate": {"formula": "Ti3Se4", "space_group": "P6_3/m", "lattice_lengths_A": [9.857, 9.857, 3.568], "face": "(10-10)", "cells_in_the_ending": 1, "outer_planes_before_relaxing": "Ti, Se at 0.7 Å, Se at 1.5 Å, Ti at 2.2 Å", "on_the_relaxed_bare_face": "each element's outermost atom lies at a depth of 0.0 Å for Ti and 0.3 Å for Se", "bare_work_function_eV": 3.64}, "film": {"formula": "Pt", "space_group": "Fm-3m", "lattice_lengths_A": [3.935, 3.935, 3.935], "face": "(111)", "cells_in_the_ending": 1, "outer_planes_before_relaxing": "Pt, Pt at 2.3 Å", "note": "The lattice lengths are the unstrained crystal's, and the bare levels the strained film's.", "bare_work_function_eV": 5.69}, "fit": "11 cells of Pt(111) on 2 of Ti₃Se₄(10-10), with [2-31] along [0001], in 70.3 Å² and 122 atoms; the film is strained by +0.3% and −5.0% in the plane and +3.1% along its normal", "values": {"work_of_separation_J_per_m2": 2.36, "shortest_distance_across_A": 2.36, "contact_potential_eV": 2.06}, "standard_errors": {}, "definitions": {"work_of_separation_J_per_m2": "The energy to part the interface into two relaxed slabs, with the film still strained.", "shortest_distance_across_A": "The shortest distance between an atom of the substrate and one of the film.", "contact_potential_eV": "The film's work function less the substrate's, on the bare faces that join."}, "search": ["the learned potential PET-MAD, with D3's dispersion, relaxed 48 placings of 3 pairs of endings, and has a work of separation of 2.40 J/m² for this one", "Ti₃Se₄ ends, before relaxing and in one cell of its face, in Ti, Se at 0.7 Å, Se at 1.5 Å, Ti at 2.2 Å"], "other_endings": ["in the same DFT with Ti₃Se₄ ending in Se₂, TiSe at 0.4 Å, Ti₂ at 1.7 Å, TiSe₂ at 3.0 Å, which ranks 0.67 J/m² behind: contact potential +1.05 eV and work of separation 1.68 J/m², with a bare work function of 4.64 eV for Ti₃Se₄ and Pt–Se nearest across (its joined cell's furthest atom, of Pt, moved 2.32 Å; less sure, for a rearranged joined cell, a rearranged bare slab and a slab that may have changed form)", "in the same DFT with Ti₃Se₄ ending in Se, Ti at 1.5 Å, Se₂ at 3.1 Å, which ranks 0.99 J/m² behind: contact potential +0.68 eV and work of separation 1.40 J/m², with a bare work function of 5.01 eV for Ti₃Se₄ and Pt–Se nearest across (its joined cell's furthest atom, of Se, moved 2.96 Å; less sure, for a rearranged joined cell, a rearranged bare slab, the start of a reaction or of mixing and a slab that may have changed form)"], "bonding": "shortest distance across 2.36 Å (Pt–Ti, the film's atom first); contacts within 1.17 times their covalent radii and 0.7 Å of both atoms' shortest: Pt–Ti 10.0 per nm² at 2.36–3.01 Å, Pt–Se 2.8 per nm² at 2.56–2.75 Å", "structure": {"cell_A": [[7.136, 0.0, 0.0], [0.0, 9.857, 0.0], [0.0, 0.0, 43.2]], "symbols": "Se Se Se Ti Ti Ti Ti Se Se Se Ti Se Se Ti Se Se Se Ti Ti Ti Ti Se Se Se Ti Se Se Ti Se Se Se Ti Ti Ti Ti Se Se Se Ti Se Se Ti Se Se Se Ti Ti Ti Ti Se Se Se Ti Se Se Ti Pt Pt Pt Pt Pt Pt Pt Pt Pt Pt Pt Pt Pt Pt Pt Pt Pt Pt Pt Pt Pt Pt Pt Pt Pt Pt Pt Pt Pt Pt Pt Pt Pt Pt Pt Pt Pt Pt Pt Pt Pt Pt Pt Pt Pt Pt Pt Pt Pt Pt Pt Pt Pt Pt Pt Pt Pt Pt Pt Pt Pt Pt Pt Pt Pt Pt", "substrate_atoms": 56, "positions_from_the_learned_potential_A": [[0.89, 1.86, 6.92], [2.67, 4.93, 6.96], [2.67, 8.45, 7.32], [0.89, 6.66, 7.68], [2.67, 1.0, 8.46], [0.89, 3.8, 8.55], [2.68, 7.87, 9.84], [0.89, 6.03, 10.05], [0.89, 9.78, 10.01], [2.67, 2.92, 10.16], [2.68, 0.76, 11.71], [2.68, 8.15, 12.42], [0.89, 1.71, 13.25], [0.89, 9.1, 13.95], [0.89, 6.9, 15.41], [2.68, 0.0, 15.68], [2.68, 3.68, 15.83], [0.89, 1.87, 15.89], [2.67, 6.07, 17.0], [0.9, 8.7, 17.21], [2.68, 3.0, 18.27], [0.89, 1.21, 18.37], [0.9, 4.9, 18.51], [2.68, 7.88, 18.82], [2.7, 5.68, 20.24], [2.72, 3.17, 20.9], [0.83, 6.56, 21.76], [0.95, 4.04, 22.49], [4.46, 1.86, 6.92], [6.24, 4.93, 6.96], [6.24, 8.45, 7.32], [4.46, 6.66, 7.68], [6.24, 1.0, 8.46], [4.46, 3.8, 8.55], [6.24, 7.87, 9.84], [4.46, 6.03, 10.05], [4.46, 9.78, 10.01], [6.24, 2.92, 10.16], [6.24, 0.76, 11.71], [6.24, 8.15, 12.42], [4.46, 1.71, 13.25], [4.46, 9.1, 13.95], [4.46, 6.9, 15.41], [6.24, 0.0, 15.68], [6.24, 3.68, 15.83], [4.46, 1.87, 15.89], [6.25, 6.06, 17.01], [4.45, 8.71, 17.21], [6.25, 3.0, 18.26], [4.46, 1.21, 18.37], [4.45, 4.89, 18.49], [6.24, 7.88, 18.81], [6.23, 5.67, 20.18], [6.26, 3.16, 20.89], [4.49, 6.6, 21.77], [4.53, 4.09, 22.47], [0.75, 1.26, 36.28], [2.07, 2.72, 33.88], [0.15, 0.6, 31.53], [1.7, 2.29, 29.16], [3.25, 4.03, 26.82], [2.3, 4.85, 24.35], [2.7, 9.33, 36.28], [4.01, 0.92, 33.88], [2.09, 8.66, 31.53], [3.64, 0.49, 29.16], [5.21, 2.25, 26.81], [3.96, 2.82, 24.4], [5.29, 0.37, 36.28], [6.61, 1.82, 33.88], [4.69, 9.56, 31.53], [6.24, 1.39, 29.17], [0.66, 3.15, 26.77], [6.52, 3.81, 24.34], [2.05, 6.64, 36.28], [3.36, 8.09, 33.88], [1.45, 5.97, 31.53], [2.98, 7.68, 29.17], [4.57, 9.41, 26.77], [3.39, 0.27, 24.31], [4.64, 7.54, 36.28], [5.96, 8.99, 33.88], [4.04, 6.87, 31.53], [5.58, 8.56, 29.14], [0.02, 0.45, 26.77], [5.99, 1.14, 24.38], [0.1, 8.43, 36.28], [1.42, 0.03, 33.88], [6.64, 7.76, 31.53], [1.04, 9.46, 29.14], [2.61, 1.35, 26.77], [1.4, 2.08, 24.24], [1.4, 3.95, 36.28], [2.71, 5.4, 33.88], [0.8, 3.28, 31.53], [2.33, 4.99, 29.17], [3.9, 6.71, 26.79], [2.84, 7.56, 24.4], [3.99, 4.85, 36.28], [5.31, 6.3, 33.88], [3.39, 4.18, 31.53], [4.92, 5.88, 29.16], [6.52, 7.6, 26.69], [5.44, 8.45, 24.3], [6.59, 5.74, 36.28], [0.77, 7.2, 33.88], [5.99, 5.08, 31.53], [0.38, 6.78, 29.13], [1.97, 8.51, 26.78], [0.86, 9.31, 24.29], [3.35, 2.16, 36.28], [4.66, 3.61, 33.88], [2.74, 1.49, 31.53], [4.29, 3.19, 29.18], [5.84, 4.95, 26.76], [4.85, 5.84, 24.3], [5.94, 3.06, 36.28], [0.12, 4.51, 33.88], [5.34, 2.39, 31.53], [6.87, 4.09, 29.15], [1.3, 5.81, 26.74], [0.32, 6.64, 24.22]], "relaxed_positions_A": [[0.89, 1.86, 6.92], [2.67, 4.93, 6.96], [2.67, 8.45, 7.32], [0.89, 6.66, 7.68], [2.67, 1.0, 8.46], [0.89, 3.8, 8.55], [2.68, 7.87, 9.84], [0.89, 6.03, 10.05], [0.89, 9.78, 10.01], [2.67, 2.92, 10.16], [2.68, 0.76, 11.71], [2.68, 8.15, 12.42], [0.89, 1.71, 13.25], [0.89, 9.1, 13.95], [0.89, 6.9, 15.41], [2.68, 0.0, 15.68], [2.68, 3.68, 15.83], [0.89, 1.87, 15.89], [2.67, 6.06, 17.01], [0.89, 8.74, 17.19], [2.67, 3.06, 18.29], [0.9, 1.25, 18.36], [0.9, 4.93, 18.51], [2.68, 7.89, 18.81], [2.7, 5.7, 20.24], [2.72, 3.21, 20.94], [0.83, 6.56, 21.76], [0.94, 4.07, 22.54], [4.46, 1.86, 6.92], [6.24, 4.93, 6.96], [6.24, 8.45, 7.32], [4.46, 6.66, 7.68], [6.24, 1.0, 8.46], [4.46, 3.8, 8.55], [6.24, 7.87, 9.84], [4.46, 6.03, 10.05], [4.46, 9.78, 10.01], [6.24, 2.92, 10.16], [6.24, 0.76, 11.71], [6.24, 8.15, 12.42], [4.46, 1.71, 13.25], [4.46, 9.1, 13.95], [4.46, 6.9, 15.41], [6.24, 0.0, 15.68], [6.24, 3.68, 15.83], [4.46, 1.87, 15.89], [6.25, 6.06, 17.02], [4.46, 8.74, 17.19], [6.25, 3.06, 18.29], [4.46, 1.25, 18.36], [4.45, 4.92, 18.49], [6.24, 7.9, 18.8], [6.22, 5.7, 20.19], [6.26, 3.2, 20.92], [4.47, 6.61, 21.77], [4.53, 4.1, 22.54], [0.72, 1.24, 36.29], [2.03, 2.69, 33.89], [0.11, 0.57, 31.54], [1.68, 2.28, 29.18], [3.25, 4.02, 26.84], [2.3, 4.84, 24.41], [2.66, 9.31, 36.29], [3.98, 0.9, 33.89], [2.06, 8.64, 31.54], [3.63, 0.48, 29.18], [5.21, 2.24, 26.84], [3.98, 2.83, 24.46], [5.26, 0.35, 36.29], [6.57, 1.8, 33.89], [4.65, 9.53, 31.54], [6.23, 1.38, 29.19], [0.66, 3.13, 26.79], [6.56, 3.83, 24.4], [2.01, 6.62, 36.29], [3.33, 8.07, 33.89], [1.41, 5.95, 31.54], [2.96, 7.66, 29.19], [4.56, 9.4, 26.81], [3.41, 0.27, 24.38], [4.61, 7.52, 36.29], [5.92, 8.97, 33.89], [4.01, 6.85, 31.54], [5.56, 8.54, 29.16], [0.02, 0.44, 26.81], [6.03, 1.17, 24.43], [0.07, 8.41, 36.29], [1.38, 0.01, 33.89], [6.6, 7.74, 31.54], [1.02, 9.45, 29.16], [2.61, 1.34, 26.81], [1.44, 2.09, 24.32], [1.36, 3.93, 36.29], [2.68, 5.38, 33.89], [0.76, 3.26, 31.54], [2.31, 4.97, 29.18], [3.9, 6.71, 26.82], [2.85, 7.54, 24.44], [3.96, 4.83, 36.29], [5.27, 6.28, 33.89], [3.36, 4.16, 31.54], [4.91, 5.87, 29.18], [6.52, 7.6, 26.73], [5.44, 8.44, 24.38], [6.55, 5.72, 36.29], [0.73, 7.17, 33.89], [5.95, 5.05, 31.54], [0.36, 6.76, 29.15], [1.96, 8.51, 26.82], [0.87, 9.29, 24.38], [3.31, 2.14, 36.29], [4.63, 3.59, 33.89], [2.71, 1.47, 31.54], [4.27, 3.18, 29.19], [5.85, 4.94, 26.79], [4.84, 5.81, 24.37], [5.91, 3.03, 36.29], [0.08, 4.49, 33.89], [5.3, 2.37, 31.54], [6.86, 4.08, 29.16], [1.31, 5.81, 26.76], [0.3, 6.61, 24.26]], "largest_force_eV_per_A": 0.02}, "notes_on_the_results": {"warnings": ["The joined cell has rearranged, moving an atom of Pt in Pt by 2.2 Å, and another search could end elsewhere.", "Alone, the slab of Pt has rearranged, moving an atom of Pt by 1.4 Å, much as in the joined cell. Its bare levels are that slab's, and the work is measured against it.", "In the joined cell, through much of the slab of Pt, some distances between neighbours have changed by about 0.5 Å beyond any strain, so it may no longer have the structure that is named."]}, "run_times": ["structure search with the learned potential PET-MAD and D3 (122 atoms): 268 s on 16 vCPUs (AMD EPYC).", "r²SCAN+rVV10 relaxation of a slab in our DFT code, 7 runs (56 to 122 atoms): 69 to 285 s each on 16 vCPUs (AMD EPYC, Intel Xeon).", "r²SCAN+rVV10 single point of a slab in our DFT code, 7 runs (56 to 122 atoms): 80 to 770 s each on 16 vCPUs (Intel Xeon)."]}